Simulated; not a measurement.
{"formula": "CsLiUCl5", "space_group": "C2/c", "property": "effective masses", "method": {"name": "r²SCAN+U without spin–orbit coupling or phonons, as the bare bands' conductivity masses, averaged over each edge's carriers at 300 K", "program": "The DFT code and BoltzTraP2 26.3.1"}, "notes": ["A carrier's mass is the harmonic mean over directions.", "The distance to the next band is the least at one k-point, among the states within 0.1 eV of the edge.", "A density-of-states mass is that of one band with both spins which would hold as many carriers.", "The moments are held in their order, which a real crystal may have lost at 300 K. Another order, even of nearly the same energy, can halve or double a heavy mass.", "Values are capped at 50 mₑ. A heavier mass is only rough, and the interpolation's noise can make it far too light.", "These masses can depend strongly on the U, and with the same U two codes differed by a quarter in one of our tests. Real carriers in such a crystal may hop as small polarons, which are left out.", "In reality an actinide's 5f bands are much changed by spin–orbit coupling and by correlation, which are left out, so the figures for any edge that is made of them are only a rough guide.", "Coordinates of k are in the reciprocal axes of the conventional cell.", "The remaining notes are on the crystal's structure and ground state.", "The ground state's moments on uranium are the spins alone, without the orbital moments that spin–orbit coupling brings. The real moments on uranium, and their order, may be quite different, or they may vanish.", "In our tests on UO₂, CeO₂ and CeF₃, the gap in r²SCAN+U was about 1 to 3 eV too narrow (against the measured gaps in Chen and Kaltsoyannis, J. Phys. Chem. C 126, 11426, 2022; Lukens et al., Chemical Science, 2023; and Itoh et al., Journal of Luminescence, 2009).", "With spin–orbit coupling a gap in r²SCAN+U is usually too narrow, so it needn't be nearer the real one than the gap without.", "r²SCAN+U can choose the wrong magnetic order, or give one to a crystal that really has none."], "caution": "Some of these results are doubtful; see the notes after them.", "values": {"electron_mass_mₑ": 11, "electron_masses_by_direction_mₑ": {"at 3° from c": 4.0, "at 3° from the normal to the bc plane": 46, "along b": "over 50"}, "electron_density_of_states_mass_mₑ": 6.9, "effective_density_of_conduction_states_at_300_K_per_cm3": 4.6e+20, "conduction_bottom_at": "Γ", "distance_to_the_next_conduction_band_of_its_spin_eV": 0.0, "distance_to_the_conduction_bottom_of_the_other_spin_eV": 0.6, "hole_mass_mₑ": 22, "hole_masses_by_direction_mₑ": {"along c": 7.5, "along b": "over 50", "normal to the bc plane": "over 50"}, "hole_density_of_states_mass_mₑ": 12, "effective_density_of_valence_states_at_300_K_per_cm3": 1e+21, "valence_top_at": "zone-boundary point k = (0, 1, 0)", "distance_to_the_next_valence_band_of_its_spin_eV": 0.0, "distance_to_the_valence_top_of_the_other_spin_eV": "over 3"}, "structure": {"cell": {"a": 9.248, "b": 12.484, "c": 10.362, "beta": 112.81}, "sites": [["Cs", "4e", 0, 0.3476, 0.25], ["Li", "4e", 0, 0.6915, 0.25], ["U", "4a", 0, 0, 0], ["Cl", "4e", 0, 0.0772, 0.25], ["Cl", "8f", 0.1004, 0.2021, 0.6095], ["Cl", "8f", 0.1949, 0.4258, 0.9176]], "relaxed_in": "r²SCAN+U (U = 1 eV on uranium)", "starting_structure": "a calculated one from the Alexandria database"}, "ground_state": {"method": "r²SCAN+U", "program": "dft", "energy_above_hull_meV_per_atom": 41, "magnetic_order": "ferromagnetic", "kind_of_order_is_decided_in_this_method": false}, "notes_on_the_results": {"notes": ["Electrons, whose edge lies at Γ: 4.01 mₑ at 3° from c, 45.7 at 3° from the normal to the bc plane and 73 along b, with a harmonic mean of 10.5. Their density-of-states mass, that of one band with both spins which would hold as many carriers as all their valleys do, is 6.92 mₑ. At the edge's own wavevector, the next band of its spin lies 0.10 eV higher. Among the states within 0.1 eV of the edge, that vertical distance falls to zero. The other spin's edge lies about 0.60 eV higher.", "Holes, whose edge lies at the zone-boundary point k = (0, 1, 0): 7.53 mₑ along c, 440 along b and 580 normal to the bc plane, with a harmonic mean of 21.9. Their density-of-states mass, that of one band with both spins which would hold as many carriers as all their valleys do, is 11.7 mₑ. At the edge's own wavevector, the next band of its spin lies 0.05 eV lower. Among the states within 0.1 eV of the edge, that vertical distance falls to zero. The other spin's edge lies about 3.18 eV lower.", "The interpolation failed our checks on a uniform k-mesh of 96 points, so these masses are from one of 288, with any finer points near the band edges.", "The remaining notes are on the crystal's structure and ground state.", "The magnetic order is undecided, since the lowest states are too close to rank with confidence."], "on_the_method": {"known_error": "We have no test on magnets or on bands as narrow as its electrons' and holes', whose masses depend strongly on the functional and the U, and whose real carriers often hop as small polarons."}}, "run_times": {"this_property": ["r²SCAN+U single point with band energies, 11 runs (16 atoms, 96 k-points, spin-polarised): from 96 s (bands at 32 k-points) to 7.8 min (bands at 582 k-points) on 16 vCPUs (Intel Xeon), summing to 52 min.", "BoltzTraP2, band interpolation and Boltzmann transport, 2 runs (16 atoms, 16 bands): 6 s (349 irreducible k-points) and 14 s (1,399 irreducible k-points) on 4 vCPUs (AMD EPYC).", "Together these used 14 vCPU-hours."]}}